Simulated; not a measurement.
{"property": "migration barrier of a dopant or an impurity", "host": "Au", "host_structure": "fcc", "guest": "O", "defect": "interstitial O", "definition": "The highest point of the lowest path that was found on which the guest can travel without end in at least one direction, counted from the defect's lowest form (a form is a relaxed local minimum). As for diffusion in equilibrium, the path needn't pass through that form, though a guest that starts there has to get out of it first. The guest may take a host atom's site while that atom stays beside it (within 3.3 Å for the lowest form, unless the path has a lower one, and about 4.7 Å on the way). It leaves out the energy to form the defect, and any trapping at others.", "method": "Plane-wave PAW DFT in our DFT code, on the host's r²SCAN lattice, with the supercell fixed and all atoms free. Forms were relaxed from many starts and joined by climbing-image elastic bands, in r²SCAN at 420 eV, in 108 sites with 2×2×2 k-points. In all it took 10 relaxations and 10 bands in r²SCAN. r²SCAN's barrier is from single points on the deciding structures, at 520 eV with 4×4×4 k-points. It has no spin polarisation. There is no zero-point, thermal, spin–orbit or added dispersion term.", "known_errors": "r²SCAN missed 13 measured barriers of H, C, N and O in elemental metals by 0.18 eV on average (at worst 0.60 too high). No compound was checked. The search can miss a lower form or path. A second one, with other random starts and twice the effort, moved 3 of 97 barriers by over 0.1 eV. VASP, on the same structures, came within 0.02 eV of 18 r²SCAN barriers of closed-shell defects in hosts with a gap, on average, and 0.11 at worst.", "migration_barrier_eV": {"r2SCAN": 0.55}, "r2SCAN_barrier_is_for_travel": "in all three dimensions", "directions": {"about": "These are r²SCAN's as relaxed, and those by extent count from form A. Directions and planes are in the conventional cell, and stand for their equivalents, which together may span more dimensions than one path does. All but the lowest had a lighter search, and so are upper bounds.", "r2SCAN_barriers_by_extent_of_travel_eV": {"in all three dimensions": 0.48}}, "path": {"about": "Structures and energies here are r²SCAN's as relaxed, before the final single points, and energies count from form A. A letter stands for all of a form's copies by symmetry, and a hop may be taken either way. Up to five of the lowest forms are listed, with those on the path. Other atoms than those named may lie well off their sites.", "forms": {"A": {"r2SCAN_energy_eV": 0.0, "is": "O between the sites. Nearest to the guest are 4 Au at 2.15 Å."}, "B": {"r2SCAN_energy_eV": 0.43, "is": "O between the sites. Nearest to the guest are 6 Au at 2.30 to 2.32 Å."}}, "hops": [{"hop": 1, "between": ["A", "A"], "largest_moves": "O by 2.1 Å", "r2SCAN_energies_along_it_eV": [0.0, 0.14, 0.46, 0.46, 0.44, 0.48, 0.38, 0.15, 0.0], "is_the_highest": true}], "a_sequence_of_hops_that_repeats": [1], "at_the_highest_saddle": "Nearest to the guest are 3 Au at 2.16 Å and 3 Au at 2.60 Å."}, "r2SCAN_as_relaxed_by_sites_in_the_supercell_eV": {"108": 0.48}, "structures": {"about": "The cells are the host's r²SCAN ones. The atoms are those within 4.5 Å of the guest, in Å from it, as r²SCAN relaxed them. The saddle needn't lie beside the lowest form.", "space_group": "Fm-3m (225)", "conventional_cell_ang": [[4.125, 0.0, 0.0], [0.0, 4.125, 0.0], [0.0, 0.0, 4.125]], "supercell_ang": [[0.0, 0.0, 12.374], [12.374, 0.0, 0.0], [0.0, 12.374, 0.0]], "lowest_form": ["O 0.00 0.00 0.00", "Au -1.24 1.24 1.24", "Au -1.24 -1.24 -1.24", "Au 1.24 -1.24 1.24", "Au 1.24 1.24 -1.24", "Au -3.10 -1.03 1.03", "Au -3.10 1.03 -1.03", "Au -1.02 -1.03 3.10", "Au -1.02 -3.10 1.03", "Au -1.02 3.10 -1.03", "Au -1.02 1.03 -3.10", "Au 1.03 -3.10 -1.03", "Au 1.03 1.03 3.10", "Au 1.03 -1.03 -3.10", "Au 1.03 3.10 1.03", "Au 3.10 1.03 1.03", "Au 3.10 -1.03 -1.03"], "highest_saddle": ["O 0.00 0.00 0.00", "Au 0.50 0.50 2.04", "Au 0.50 -2.04 -0.50", "Au -2.04 0.50 -0.50", "Au 2.54 0.39 -0.39", "Au 0.39 0.39 -2.54", "Au 0.39 2.54 -0.39", "Au -1.71 -1.71 1.71", "Au 2.41 -1.68 1.68", "Au -1.68 -1.68 -2.42", "Au -1.68 2.42 1.68", "Au 2.46 -1.67 -2.46", "Au 2.46 2.46 1.67", "Au -1.67 2.46 -2.46", "Au 0.35 -1.74 3.78", "Au 0.35 -3.78 1.74", "Au -3.78 -1.74 -0.35", "Au -1.74 -3.78 -0.35", "Au -3.78 0.35 1.74", "Au -1.74 0.35 3.78", "Au 2.43 2.43 -2.43"]}, "warnings_in_any_run_including_those_set_aside": {"cutoff_below_recommended": "The cutoff of 420 eV is below the recommended 500 eV.", "neb_end_point": "The last end point is at least 0.432 eV higher than another geometry on the same side of the energy maximum, so the barrier from this end point is underestimated."}, "run_times": ["a stretch of the search, which is many r²SCAN relaxations and elastic bands, in our DFT code, 2 runs (109 atoms): 4,331 to 6,167 s each on 32 vCPUs (AMD EPYC).", "r²SCAN single point, at the higher cutoff and on the finer mesh, in our DFT code, 2 runs (109 atoms): 587 to 598 s each on 16 vCPUs (AMD EPYC)."]}